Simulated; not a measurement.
{"formula": "LaY5In3", "space_group": "P6_3/mcm", "property": "electric field gradients and quadrupole couplings", "method": {"name": "r²SCAN", "program": "dft", "known_error": "In our tests on 74 crystals, none a known magnet or with a U, 83 quadrupole couplings lay typically 10% from the measured ones, but small ones can be far off, and in four salts with nearly degenerate d orbitals Fe's Mössbauer splittings were mostly 1.6 to 3 times too large."}, "notes": ["The gradients are for atoms at rest. Vzz is the tensor's principal value of largest size. A coupling is the size of eQVzz/h, for the isotope's tabulated quadrupole moment Q (Stone, IAEA, INDC(NDS)-0833, 2021). A site's number counts its element's sites in the structure's order.", "Spin–orbit coupling is left out, which can move the gradients at and beside In. In our tests it moved some heavy elements' by next to nothing, and Bi's in Bi₂Se₃ by over half.", "The gradients are those of the magnetic state, whose order, uneven filling of the orbitals or slight distortion can give a site a gradient or an asymmetry that the structure's symmetry forbids. Where it makes a site's atoms differ, the largest is given. An NQR line leaves out the hyperfine field of that order, which would split it.", "The remaining notes are on the crystal's structure and ground state.", "r²SCAN can give a metal moments that are too large, or that the real one lacks, and can choose the wrong order."], "caution": "Some of these results are doubtful; see the notes after them.", "values": {"sites": {"La": {"Vzz_1e21_V_per_m2": 7.44, "asymmetry": 0.0, "isotope": "139La", "quadrupole_coupling_size_MHz": 37.0, "highest_NQR_line_MHz": 7.94}, "Y1": {"Vzz_1e21_V_per_m2": -1.99, "asymmetry": 0.0}, "Y2": {"Vzz_1e21_V_per_m2": 1.78, "asymmetry": 0.64}, "In": {"Vzz_1e21_V_per_m2": 2.74, "asymmetry": 0.84, "Vzz_axis": "along c (towards a neighbouring Y)", "isotope": "115In", "quadrupole_coupling_size_MHz": 51.1, "highest_NQR_line_MHz": 8.02}}}, "structure": {"cell": {"a": 9.406, "c": 6.822}, "sites": [["La", "2b", 0, 0, 0], ["Y", "4d", "1/3", "2/3", 0], ["Y", "6g", 0.3278, 0, 0.25], ["In", "6g", 0.6564, 0, 0.25]], "relaxed_in": "r²SCAN", "starting_structure": "a calculated one from the Alexandria database"}, "ground_state": {"method": "r²SCAN", "program": "dft", "energy_above_hull_meV_per_atom": 10, "magnetic_order": "ferromagnetic"}, "notes_on_the_results": {"notes": ["By Löwdin's projections, In's p orbital along the axis of Vzz holds 0.88 electrons, and the two across it 0.92 each on average. These counts move charge from anions to cations, so they compare only between sites with like neighbours, and to about 0.03 electron. In our tests an imbalance of under 0.2 electron followed the gradient poorly.", "At La, Y1 and Y2, a coarser mesh of k-points may change the gradient by up to a quarter, or by 0.04 × 10²¹ V/m² where it is small.", "Where the asymmetry is near 1, Vzz's sign and axis say little."]}, "run_times": {"this_property": ["r²SCAN single point with electric field gradients, 2 runs (18 atoms, spin-polarised): 34 s (216 k-points) and 54 s (490 k-points) on 16 vCPUs (AMD EPYC).", "r²SCAN single point (18 atoms, 216 k-points, spin-polarised): 79 s on 16 vCPUs (AMD EPYC).", "Together these used 45 vCPU-minutes."]}}